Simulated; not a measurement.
{"formula": "ZnGeAs2", "space_group": "I-42d", "property": "doping limits", "method": {"name": "r²SCAN supercells of the charged native defects, at one k-point, corrected for their size, and set against HSE06's band edges", "program": "VASP 6.6.1, with our DFT code for the band edges and the permittivity, and pydefect 0.10.1 for the correction", "known_error": "Where two crystals' limits differed by 0.75 eV or more, the one with the lower value had reached the higher measured carrier density in 26 of 26 p-type pairs, mostly against three oxides, and 36 of 47 n-type ones, and in wide gaps the limits can be too hopeful by 0.7 eV or more."}, "notes": ["A limit is the Fermi level at which the first of these native defects costs nothing, and says nothing of whether a dopant dissolves or is shallow."], "caution": "The crystal's structure or ground state is in some doubt; see the notes after the results.", "structure": {"cell": {"a": 5.672, "c": 11.203}, "sites": [["Zn", "4a", 0, 0, 0], ["Ge", "4b", 0, 0, 0.5], ["As", "8d", 0.2509, 0.25, 0.125]], "relaxed_in": "r²SCAN", "starting_structure": "a measured one from the Crystallography Open Database"}, "values": {"host_band_gap_eV": 1.03, "p_type_limit_above_valence_band_eV": -0.39, "n_type_limit_below_conduction_band_eV": 0.03, "growth_for_these_limits": "the best for each doping"}, "ground_state": {"method": "r²SCAN", "program": "our DFT code", "energy_above_hull_meV_per_atom": 0, "magnetic_order": "none"}, "notes_on_the_results": {"notes": ["The limits are from vacancies of Zn, Ge and As; interstitial Zn, Ge and As; the antisites As on Zn, As on Ge, Zn on As, Ge on Zn, Zn on Ge and Ge on As. Net charges are in brackets, with any spin. With its electrons paired, each is taken at its usual charges, or, if it has none, at growing charges of both signs, up to one that is too great for it, and beyond 4 only as far as its ions' full charges lead. Unpaired electrons are tried where one of those states has a level for them. A listed state needn't be the defect's stable one anywhere in the gap, and at a high charge may include carriers that the host traps beside it. The supercell has 48 atoms, and its images lie 10.6 Å apart. There, at one k-point, VASP relaxed 60 defect structures with PBEsol, and then, with r²SCAN, each defect's best at each charge that it held. A relaxation stops, often at its first step in the second functional, once it is predicted to gain under 4 meV more in the first or 8 meV in the second, and that gain is counted. One that runs out of steps may have up to 50 meV left. The size correction (after Kumagai and Oba) uses a static permittivity of 15.0 to 15.5 by axis.", "Aligned by the mean electrostatic potential, HSE06's valence-band top lies 0.18 eV below r²SCAN's, and its conduction-band bottom 0.24 eV above r²SCAN's, whose gap is 0.61 eV with the supercell's settings. The chemical potentials are bounded by the crystal's competing phases, calculated in our DFT code with r²SCAN at 0 K. Any lower form of its own formula is ignored.", "p-type limit: −0.39 eV, counted from the valence-band top into the gap, and so inside the band. Only with the Fermi level there would Ge on Zn (2+) cost nothing. This is in the growth that favours p-type doping most, with chemical potentials, counted from the elements at 0 K, of −0.22 eV for Zn, −0.24 eV for Ge and −0.23 eV for As, in equilibrium with solid ZnAs₂ from the Materials Project and solid Zn₃As₂ from the Materials Project.", "In that growth, with the Fermi level at the valence-band top, the formation energies, in the order in which the donors would pin it, are 0.78 eV for Ge on Zn (2+), 0.50 eV for As on Ge (+), 2.15 eV for As on Zn (3+), 1.46 eV for interstitial Zn (2+), 1.91 eV for As on Zn (2+, spin 1/2), 3.56 eV for interstitial As (3+), 2.67 eV for interstitial Ge (2+), 1.49 eV for Zn on As (+), 1.52 eV for Ge on Zn (+, spin 1/2), 3.16 eV for interstitial As (2+, spin 1/2), 2.02 eV for interstitial Zn (+, spin 1/2), 2.05 eV for As on Zn (+), 2.20 eV for the As vacancy (+), 2.93 eV for interstitial As (+) and 3.48 eV for interstitial Ge (+, spin 1/2). Ge on Zn (2+) has 4 As at 2.47 Å, where Zn had 4 As at 2.45 Å.", "n-type limit: 0.03 eV, counted from the conduction-band bottom into the gap. With the Fermi level there, Zn on Ge (2−) costs nothing. By HSE06's edges that is too near the edge to tell whether n-type doping is hindered. This is in the growth that favours n-type doping most, with chemical potentials, counted from the elements at 0 K, of −0.72 eV for Zn, −0.05 eV for Ge and −0.07 eV for As, in equilibrium with solid GeAs₂ from the Materials Project and solid GeAs from the Materials Project.", "In that growth, with the Fermi level at the conduction-band bottom, the formation energies, in the order in which the acceptors would pin it, are −0.07 eV for Zn on Ge (2−), 0.13 eV for the Zn vacancy (2−), 0.39 eV for Ge on As (−), 1.91 eV for the Ge vacancy (4−), 1.71 eV for the Ge vacancy (3−, spin 1/2), 0.67 eV for Zn on Ge (−, spin 1/2), 2.41 eV for the As vacancy (3−), 2.00 eV for the As vacancy (2−, spin 1/2), 3.02 eV for Zn on As (3−), 2.47 eV for Zn on As (2−, spin 1/2), 4.31 eV for interstitial As (3−), 1.56 eV for the As vacancy (−), 2.25 eV for Zn on As (−) and 2.94 eV for interstitial As (−). Zn on Ge (2−) has 4 As at 2.42 Å, where Ge had 4 As at 2.44 Å.", "The As vacancy (3+), the As vacancy (2+), interstitial Ge (4+), interstitial Ge (3+), Zn on As (3+) and Zn on As (2+) are left out, since each doesn't hold that charge here, and takes electrons from the valence band or from distant atoms. Interstitial As (2−) is left out, since it doesn't hold that charge here, and gives electrons to the conduction band or to distant atoms. A hole or an electron in a wide orbital that is made of a band's own states is taken to move with that band's edge from r²SCAN to HSE06. The formation energies above include that change, which is 0.36 eV for the As vacancy (+) and 0.18 eV for Zn on Ge (−, spin 1/2).", "The remaining notes are on the crystal's structure and ground state.", "Only estimates put some other structures of this formula higher, so one may still be lower. They rest partly on a stored DFT result in our DFT code's r²SCAN+rVV10, shifted by a fit to the scale of our DFT code's r²SCAN, and partly on a structure that a learned potential relaxed, and DFT didn't.", "At its size, the gap in r²SCAN is typically 20 to 40% too narrow, by our tests, and can be under half the real one."]}, "run_times": {"this_property": ["Our DFT code, r²SCAN single point (8 atoms, 75 k-points): 9 s on 4 vCPUs (AMD EPYC).", "Our DFT code, HSE06 single point with band energies (8 atoms, 75 k-points, bands at 2 k-points): 41 s on 16 vCPUs (AMD EPYC).", "Our DFT code, r²SCAN single point with band energies (8 atoms, 5×5×5 k-mesh, bands at 4 k-points): 22 s on 4 vCPUs (AMD EPYC).", "Our DFT code, r²SCAN DFPT Γ-point phonons, permittivity and Born charges with their ground state (8 atoms, 200 k-points, 4,320-point k-mesh for the field's response in a reduced basis): 29 min on 32 vCPUs (Intel Xeon).", "pydefect, finite-size charge corrections, 90 runs: 2 to 3 s each on 4 vCPUs (AMD EPYC), summing to 3.4 min.", "Its runs, timed or not, include those on the perfect crystal, and any on an element, but not those behind its hull of competing phases."]}}